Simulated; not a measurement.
{"formula": "PbFe(SeO4)2", "space_group": "C2/m", "property": "orbital make-up of the electronic states", "method": {"name": "r²SCAN+U (U = 2.5 eV on Fe), with Löwdin's projections of the states", "program": "our DFT code", "known_error": "In our tests on eleven compounds of Cr to Ni, VASP's U, which acts on other orbitals than our DFT code's, gave the d states 1 to 9 points more of the valence edge, in one made the lowest empty state another band's, and moved the d states' centre up by up to 0.4 eV and the anion's p down by up to 0.6 in the five where those were compared, while another choice of orbitals often changes a share by 10 to 60% of itself."}, "notes": ["Our DFT code projects the states on free atoms' orbitals, made orthogonal by Löwdin's method, and our own script averages over energy, so counts and shares are approximate.", "A shell's centre is the mean energy of the middle 80% of its filled states, over all its element's atoms, and its marks are the means around their 10% and 90% points. Its count includes its share of the bonds, so a formally empty shell has one too.", "What a shell has below the lowest energy that is counted, as in the 2s bands of N, O and F, is left out, so its count can be short.", "Energies are from the valence-band top, and states are counted down to −12 eV, or −17 for Pb 6s. A shell may have gaps between its marks, so its centre is a mean and needn't be a level. Weight in a distant band can pull a mark far out, and the centre too.", "The U lowers the filled states of the shell that it acts on and raises the empty ones, so these figures depend on its size.", "The shares of the highest filled and the lowest empty state are means over any states that are degenerate with them. Those within 0.3 eV can differ, since a flatter band nearby can outweigh that state.", "These states are calculated without spin–orbit coupling, which would split Pb 6p and Se 4p.", "The remaining notes are on the crystal's structure and ground state.", "In our tests on oxides, the gap in r²SCAN with a U missed measured ones by 0.5 eV on average, and was about as often too wide as too narrow.", "With spin–orbit coupling a gap in r²SCAN+U is usually too narrow, so it needn't be nearer the real one than the gap without.", "r²SCAN+U can choose the wrong magnetic order, or give one to a crystal that really has none."], "caution": "Some of these results are doubtful; see the notes after them.", "structure": {"cell": {"a": 8.346, "b": 5.61, "c": 7.545, "beta": 94.3}, "sites": [["Pb", "2a", 0, 0, 0], ["Fe", "2c", 0, 0, 0.5], ["Se", "4i", 0.3704, 0, 0.7185], ["O", "4i", 0.2432, 0, 0.5436], ["O", "4i", 0.2935, 0, 0.9127], ["O", "8j", 0.016, 0.257, 0.2872]], "relaxed_in": "r²SCAN+U (U = 2.5 eV on Fe)", "starting_structure": "a calculated one, made by putting other elements into a structure from the Materials Project or the Crystallography Open Database and relaxing it with the learned potential PET-OMat"}, "values": {"filled_shells": {"Pb 6s": {"electrons_per_atom": 1.9, "centre_eV": -6.63, "lower_mark_eV": -8.9, "upper_mark_eV": -2.2}, "Pb 6p": {"electrons_per_atom": 0.8, "centre_eV": -5.11, "lower_mark_eV": -9.0, "upper_mark_eV": -3.2}, "Fe 3d": {"electrons_per_atom": 6.1, "centre_eV": -3.24, "lower_mark_eV": -6.0, "upper_mark_eV": -0.3}, "Se 4p": {"electrons_per_atom": 1.4, "centre_eV": -7.31, "lower_mark_eV": -8.1, "upper_mark_eV": -4.9}, "O 2p": {"electrons_per_atom": 4.9, "centre_eV": -4.25, "lower_mark_eV": -8.0, "upper_mark_eV": -2.3}}, "shares_within_0.3_eV_of_the_valence_band_top_percent": {"Fe 3d": 91, "O 2p": 6, "Se 4p": 1, "the rest": 2}, "shares_within_0.3_eV_of_the_conduction_band_bottom_percent": {"O 2p": 26, "Pb 6p": 24, "Fe 3d": 6, "Se 4p": 2, "the rest": 42}, "shares_of_the_highest_filled_state_percent": {"Fe 3d": 89, "O 2p": 8, "Se 4p": 1, "the rest": 2}, "shares_of_the_lowest_empty_state_percent": {"Pb 6p": 24, "O 2p": 24, "Se 4p": 4, "Fe 3d": 1, "the rest": 47}}, "ground_state": {"method": "r²SCAN+U", "program": "our DFT code", "energy_above_hull_meV_per_atom": 54, "magnetic_order": "antiferromagnetic"}, "notes_on_the_results": {"notes": ["The rest of the states lies in shells that aren't named, such as most elements' outer s, or in no orbital, as between the atoms. At the conduction-band bottom it is so large that the named shells are a poor description. Most metals' empty p shells aren't projected on, so their neighbours' counts and shares take in part of that weight.", "The remaining notes are on the crystal's structure and ground state.", "The electrons with a U may settle in several states, and this is the lowest that a search found in this cell."]}, "run_times": {"this_property": ["Our DFT code, r²SCAN+U single point with density of states (24 atoms, 60 k-points, 528-point k-mesh for the density of states, spin-polarised): 4.0 min on 16 vCPUs (Intel Xeon)."]}}